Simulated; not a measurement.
{"formula": "Bi2Te3", "space_group": "R-3m", "property": "a dopant's or impurity's charge states, levels and formation energy", "of": {"defect": "interstitial Mn"}, "series": ["Guests between the atoms in Bi2Te3 (R-3m)", "Mn between the atoms in different crystals"], "results": {"r²SCAN+rVV10": {"method": {"name": "r²SCAN+rVV10 supercell at one k-point, searched from several starting structures in PBEsol, corrected for its size, and set against HSE06's band edges, with the energies of the states that are stable or nearly so from a larger supercell of 95 atoms at four k-points", "program": "VASP 6.6.1 for the supercells and the alignment of the band edges, and our DFT code for the host's permittivities, gap in HSE06 and competing phases, with our own scripts for the search, the relaxations and the size correction", "known_error": "As it's run here, against 10 measured levels of interstitials (all in Si or Ge), this method was 0.08 eV off on average, or 7% of the gap (18% at worst), where guessing mid-gap is 27% off. Any that it didn't find in the gap (2) count as at its edge. That passed our mark. For impurities of all sorts it missed our pass mark in Ge, since it lacked over a fifth of the levels and it often mistook the change from one guest to another: 29 levels were 24% of the gap off on average, and mostly too high. The tests of the method as it's run here weren't blind: the calculation, and our rules for which values count, were refined after results on those cases had been seen, though nothing was fitted to them. Formation energies were checked only for 8 interstitial 3d metals in Si, and were 0.43 eV (16%) from measured ones on average, and mostly too low.", "formation_energies": "They are VASP's, all lowered by 0.02 eV, which is our DFT code's difference from it on single points at a charge of +2, each with its own elements. That is because VASP's PAW files here are lighter."}, "values": {"host_band_gap_in_HSE06_eV": 0.84, "stable_charges": [2, 1], "further_charges_may_be_stable": true, "transition_levels": [{"charges": "+2/+1", "above_valence_band_eV": null, "below_conduction_band_eV": null}], "formation_energy_with_fermi_level_at_valence_band_top_eV": {"+2": -0.4, "+1": null}, "formation_energy_with_fermi_level_in_mid_gap_eV": 0.44, "growth_for_these_energies": {"favours_the_defect": "most", "chemical_potentials_from_elements_at_0_K_eV": {"Mn": -0.81}, "in_equilibrium_with": ["solid Bi₈Te₇ from the Materials Project", "solid MnTe from our own calculations"]}, "unpaired_electrons": {"+2": 5}}, "bader_charges": {"method": "Bader's partition of r²SCAN+rVV10's density in our DFT code, on VASP's structures and spins, in units of e. They are usually much smaller than formal charges.", "by_the_cell's_charge": {"+2": {"guest": 0.99, "nearest_neighbours": [{"element": "Bi", "count": 2, "mean_charge": 0.77, "in_the_perfect_crystal": 0.75}, {"element": "Te", "count": 6, "mean_charge": -0.51, "in_the_perfect_crystal": -0.42}]}}}, "second_code": {"method": "Our DFT code repeated the stable states in r²SCAN+rVV10 as single points on VASP's structures and spins, with its own PAW files and its own energies of the elements. It then searched each for a lower electronic state, with the spin free and the atoms held. The structures, the band edges, any change in a larger supercell and any hydrogen-like estimate are taken from the first calculation, so those aren't checked.", "formation_energy_from_the_elements_in_mid_gap": {"VASP_eV": -0.35, "dft_eV": -0.37, "difference_as_percent": -6.9}, "search_by_charge": {"+2": "It found no state more than 0.05 eV lower."}}}, "HSE06": {"method": {"name": "HSE06 supercell at one k-point, with the atoms relaxed from where r²SCAN+rVV10 left them after a search in PBEsol, and corrected for its size, with r²SCAN+rVV10's changes of energy in a larger supercell of 95 atoms at four k-points", "program": "Our DFT code, after the semilocal runs in VASP 6.6.1, with our own scripts for the search, the relaxations and the size correction", "known_error": "As it's run here, against 9 measured levels of interstitials (all in Si or Ge), this method was 0.13 eV off on average, or 12% of the gap (28% at worst), where guessing mid-gap is 26% off. Any that it didn't find in the gap (2) count as at its edge. That missed our pass mark, since it lacked over a fifth of the levels. It gave no value for 1 more. For impurities of all sorts it missed our pass mark in Ge, since it lacked over a fifth of the levels and it often mistook the change from one guest to another: 30 levels were 24% of the gap off on average, and mostly too high. The tests of the method as it's run here weren't blind: the calculation, and our rules for which values count, were refined after results on those cases had been seen, though nothing was fitted to them."}, "values": {"host_band_gap_eV": 0.86, "stable_charges": null, "transition_levels": [{"charges": "+2/+1", "above_valence_band_eV": null, "below_conduction_band_eV": null}, {"charges": "+1/0", "above_valence_band_eV": null, "below_conduction_band_eV": null}]}}, "DD-RSH-CAM": {"method": {"name": "DD-RSH-CAM supercell at one k-point, with the atoms relaxed from where r²SCAN+rVV10 left them after a search in PBEsol, and corrected for its size, with r²SCAN+rVV10's changes of energy in a larger supercell of 95 atoms at four k-points", "program": "Our DFT code, after the semilocal runs in VASP 6.6.1, with our own scripts for the search, the relaxations and the size correction", "known_error": "As it's run here, against 9 measured levels of interstitials (all in Si or Ge), this method was 0.23 eV off on average, or 20% of the gap (54% at worst), and mostly too high, where guessing mid-gap is 26% off. Any that it didn't find in the gap (2) count as at its edge. That missed our pass mark, since it lacked over a fifth of the levels. It gave no value for 1 more. For impurities of all sorts it missed our pass mark in Ge, since it lacked over a fifth of the levels and it often mistook the change from one guest to another: 30 levels were 23% of the gap off on average, and mostly too high. The tests of the method as it's run here weren't blind: the calculation, and our rules for which values count, were refined after results on those cases had been seen, though nothing was fitted to them."}, "values": {"host_band_gap_eV": 0.7, "stable_charges": null, "transition_levels": [{"charges": "+2/+1", "above_valence_band_eV": null, "below_conduction_band_eV": null}, {"charges": "+1/0", "above_valence_band_eV": null, "below_conduction_band_eV": null}]}}}, "agreement": "This defect has settled charges or levels only in r²SCAN+rVV10, so no other functional confirms them.", "formation_energy_from_the_elements_in_mid_gap": {"about": "The guest comes from its element at 0 K, and any atom that it replaces returns to its own, so no compound limits their chemical potentials. The Fermi level is in the middle of HSE06's gap, and each method has its own lowest charge there. The elements have r²SCAN's structures and magnetic orders in each method, but for weak moments and moves worth under 0.05 eV, and any change that r²SCAN found in a larger supercell is added in each. Unless it's noted otherwise, the r²SCAN and rev-vdW-DF2 values are VASP's, shifted by our DFT code's difference from it on single points in r²SCAN. The HSE06 value comes from the same code and supercells as its levels, with no dispersion forces. The rev-vdW-DF2 value comes from single points in VASP on r²SCAN's structures and spins, at each charge within 0.5 eV of the lowest in r²SCAN. HSE06's and rev-vdW-DF2's formation energies haven't been checked against measurements.", "r²SCAN+rVV10": {"program": "VASP, shifted towards our DFT code", "charge": 2, "energy_eV": -0.37}, "HSE06": {"no_value": "It isn't settled in this method."}, "rev-vdW-DF2": {"program": "VASP, shifted towards our DFT code", "charge": 2, "energy_eV": 0.42}, "agreement": {"on_the_sign": "they disagree", "spread_eV": 0.79, "spread_as_percent_of_the_mean_size": 200}}, "explaining_quantities": {"about": "These are for the first supercell, and the charges that came out stable, except those whose energy is only an estimate. Each functional relaxes from the last one's structure, and stops once it's predicted to gain under 8 meV more (16 in r²SCAN, after its first step), so distances may be a few hundredths of an Å off its own minimum, or still the last one's. One k-point can split bonds that should be equal, by as much as 6% for a soft centre in a narrow gap, and so a splitting of that size doesn't show a real distortion. A guest's move off its site may be false too. Orbitals are Kohn–Sham ones at the supercell's one k-point, which misses the band edges, and count from that functional's own valence-band top with no correction for the cell's charge, so they aren't transition levels. The nearest atoms needn't all be bonded.", "host_band_edges_on_r²SCAN+rVV10's_structure_with_the_mean_potentials_aligned": {"r²SCAN+rVV10": {"valence_band_top_eV": 0.0, "conduction_band_bottom_eV": 0.66}, "HSE06": {"valence_band_top_eV": -0.18, "conduction_band_bottom_eV": 0.66}}, "host_static_permittivity_in_r²SCAN_principal_values": [23.5, 102.9, 102.9], "r²SCAN+rVV10": {"moments_and_shares": "within VASP's atomic spheres", "by_charge": {"+2": {"nearest_atoms_Å": {"Te": [2.88, 2.89, 2.89, 2.89, 2.93, 2.94], "Bi": [3.41, 3.41]}, "largest_move_of_a_host_atom_Å": 0.24, "the_cell's_moment_μB": 5, "moment_on_the_guest_μB": 4.32, "highest_filled_orbital": {"eV": -0.31, "percent_on_the_guest": 2}, "lowest_empty_orbital": {"eV": 1.03, "percent_on_the_guest": 22}}}}, "HSE06": {"moments_and_shares": "Hirshfeld's and Voronoi's, in our DFT code", "by_charge": {"+2": {"is_settled": false, "nearest_atoms_Å": {"Te": [2.91, 2.91, 2.91, 2.91, 2.95, 2.96], "Bi": [3.42, 3.42]}, "largest_move_of_a_host_atom_Å": 0.24, "the_cell's_moment_μB": 5, "moment_on_the_guest_μB": 4.53, "highest_filled_orbital": {"eV": -0.3, "percent_on_the_guest": 1}, "lowest_empty_orbital": {"eV": 1.38, "percent_on_the_guest": 4}}}}, "DD-RSH-CAM": {"moments_and_shares": "Hirshfeld's and Voronoi's, in our DFT code", "by_charge": {"+2": {"is_settled": false, "nearest_atoms_Å": {"Te": [2.92, 2.92, 2.93, 2.93, 2.97, 2.97], "Bi": [3.41, 3.41]}, "largest_move_of_a_host_atom_Å": 0.25, "the_cell's_moment_μB": 5, "moment_on_the_guest_μB": 4.68, "highest_filled_orbital": {"eV": -0.34, "percent_on_the_guest": 1}, "lowest_empty_orbital": {"eV": 1.2, "percent_on_the_guest": 4}}}}}, "structure": {"host": {"relaxed_in": "r²SCAN+rVV10", "relaxed_by": "our DFT code", "cell": {"a": 4.395, "c": 31.38}, "sites": [["Bi", "6c", 0, 0, 0.3984], ["Te", "3a", 0, 0, 0], ["Te", "6c", 0, 0, 0.2137]], "starting_structure": "a measured one from the Crystallography Open Database"}, "defect_in_r²SCAN+rVV10": {"supercell_vectors_Å": [[-10.987, 3.806, 0.0], [-2.197, 6.344, -10.46], [-2.197, -8.881, -10.46]], "the_16_nearest_atoms_from_the_guest_by_charge_Å": {"+2": [["Te", 0.0, -2.46, 1.51], ["Te", 0.0, 2.46, -1.51], ["Te", -2.11, 1.29, 1.48], ["Te", 2.12, -1.29, -1.49], ["Te", 2.21, 1.26, 1.47], ["Te", -2.2, -1.26, -1.47], ["Bi", 0.03, 0.02, 3.41], ["Bi", -0.02, -0.02, -3.41], ["Te", -4.39, -2.5, 1.38], ["Te", 4.4, 2.5, -1.39], ["Te", -4.43, 2.51, -1.41], ["Te", 4.43, -2.51, 1.41], ["Te", -0.03, -5.13, -1.4], ["Te", 0.03, 5.13, 1.39], ["Bi", -4.39, -0.03, 3.13], ["Bi", 4.39, 0.03, -3.14]]}}}, "notes": {"on all the methods": ["Charges from +5 to −3 were calculated, in a supercell of 50 atoms whose images lie 11.6 Å apart. There, at one mean-value k-point, away from Γ, VASP relaxed 121 defect structures with PBEsol, and then, with r²SCAN+rVV10, the best at each charge that the defect held. A relaxation stops, often at its first step in the second functional, once it is predicted to gain under 4 meV more in the first or 8 meV in the second (16 after its first step), and that gain is counted. One that runs out of steps may have up to 50 meV left. The size correction (after Kumagai and Oba) uses a static permittivity of 23 to 103 by axis. Of the structures in PBEsol, 48 began from random places, at charges of +2 and +1. An earlier best structure at each such charge was also relaxed further in PBEsol, towards a tolerance of 0.2 meV. Where PBEsol left other forms near the best there, the lowest few were relaxed in r²SCAN+rVV10 too. Last, eight in PBEsol began from the best structure of a nearby charge. That stage found no clearly lower state that is counted.", "Only its likeliest places and some random ones were calculated, so a lower one may have been missed.", "A guest that takes a host atom's site, and leaves that atom between the others, can count as this defect too, but the search often misses such forms. The values aren't compared with those of the two as separate defects, which may cost less.", "Only the nearest neighbours are listed, so longer bonds may be left out.", "Every value leaves out spin–orbit coupling, which in r²SCAN+rVV10 narrows the host's gap by 0.60 eV (88%).", "The host was relaxed with its symmetry kept. On a coarser k-mesh that both codes took, VASP's gap with the supercell's PAW files differs from our DFT code's in HSE06 by −0.060 eV (−7.1%), and in DD-RSH-CAM by −0.023 eV (−3.4%). The conduction-band bottom is set by our DFT code's gap, so depths below it from VASP's cells would change by as much against VASP's own.", "DD-RSH-CAM's share of exact exchange comes from the electronic permittivity in r²SCAN, and wasn't made self-consistent. Fitted to the screening in the random-phase approximation on r²SCAN's bands, its inverse range is 1.16 Å⁻¹.", "Spin–orbit coupling closes the host's gap in r²SCAN, or nearly does, and may invert its bands, so that gap's change may understate how far the edges move.", "The search can still miss a lower structure. In 91 settled defects of a random sample, twelve further random starting structures at each charge that they held lowered the least energy at some Fermi level by over 0.1 eV in 11, in r²SCAN's first supercell. The median of those falls was 0.4 eV (17% of the gap), and the largest 1.9 eV. Counting unstable charges too, 27 of 424 states fell by over 0.1 eV. This record's search had one more round than was tested there, and how often that still misses a structure wasn't measured.", "To scale any error here, 0.1 eV is 12% of this crystal's gap in HSE06. The tests and other runs of ours that the methods' notes cite mostly used earlier builds of the programs."], "on r²SCAN+rVV10": ["Aligned by the mean electrostatic potential, HSE06's valence-band top lies 0.18 eV below r²SCAN+rVV10's, and its conduction-band bottom level with r²SCAN+rVV10's, whose gap is 0.66 eV with the supercell's settings. Unless it is said below, a deep level stays put while those edges move, so its depth changes by that edge's shift.", "With r²SCAN+rVV10, VASP also relaxed the states that are stable or nearly so in a larger supercell, of 95 atoms whose images lie 15.2 Å apart, and corrected them likewise. That changed their energies by +0.01 eV at +2 and +0.05 eV at +1. In that cell they and the perfect crystal were last relaxed with four k-points in place of one, which by itself changed their energies by up to 0.02 eV. The results include those changes, while the structures are the first cell's. Any other charge takes the change of the nearest one that was repeated. Counting from the valence-band top, the first cell alone gave (+2/+1) not settled; (+1/0) not settled.", "The level (+2/+1) isn't given: a further electron may well be held like the one before it, but this method can't show how deeply. It isn't known whether the defect can turn negative.", "At a charge of +2, with five unpaired electrons and 94% of the atoms' spin on one Mn, it has 6 Te at 2.88 to 2.94 Å and 2 Bi at 3.41 Å.", "From its element at 0 K, whatever else that would form, it costs 0.81 eV less.", "Where Mn has a partly filled d or f shell, its levels are less sure, since r²SCAN misplaces such a shell.", "These further numbers aren't settled. By r²SCAN+rVV10's own states, at +5, +4, +3, +2, +1, 0, −1, −2 and −3, (+2/+1) lies 0.25 eV inside the conduction band, and (+1/0) lies 0.31 eV inside the conduction band. A carrier in a wide orbital is counted from its band edge there, and moves with it from r²SCAN to HSE06. The energy of so spread an electron depends on the cell. At its one k-point, the perfect crystal's lowest empty level lies 0.50 eV above the conduction-band bottom.", "Whether a charge more negative than +1 is stable isn't known, since that turns on an energy that this method can't give.", "These numbers aren't settled, and are only for information. With the Fermi level at the valence-band top, the formation energy came out at 0.44 eV or less at a charge of +1, 1.28 eV or less at 0, 3.15 eV at −1, 4.30 eV at −2 and 5.60 eV at −3. A bound isn't a run's energy, but that of the next charge with a weakly bound carrier added.", "No formation energy is given at a charge of +3, where the spin that lay lowest in PBEsol had some of its charge in a band, so that the one that was kept may be an excited state.", "With the Fermi level less than 0.20 eV above the valence-band top its energy is below zero, so it would form until it had pushed the Fermi level back.", "The chemical potentials rest on energies at 0 K in r²SCAN+rVV10, by our DFT code, of the elements, the host and any competing phases, each relaxed within its symmetry and searched for lower magnetic states in small cells. Those phases were picked from lists of known and predicted crystals by earlier calculations and learned potentials' estimates, so one may have been missed. Unmeasured cells that seem to be only the host with a little of the guest weren't counted.", "The potentials depend on a compound of which our lists have no measured structure. If it isn't really so stable, the defect would usually cost less."], "on HSE06": ["Our DFT code then relaxed the perfect cell and eight of the defect's structures in HSE06, on the same lattice but without dispersion forces. The perfect cell's atoms moved by up to 0.03 Å, which gained 0.03 eV, and the defect's structures were given the same moves beforehand. The valence-band top and the gap of 0.86 eV are HSE06's by our DFT code for the crystal's own cell, whose atoms were relaxed likewise, but on a k-mesh and with its symmetry kept. That widened the gap by 0.02 eV.", "At each structure's end our DFT code searched for a lower electronic state, with the net spin free. The atoms were held in that search, so it can miss a state that is lower only once they have moved. For the states that count it found none more than 0.03 eV lower.", "With r²SCAN+rVV10, VASP also relaxed the states that are stable or nearly so in a larger supercell, of 95 atoms whose images lie 15.2 Å apart, and corrected them likewise. That changed their energies by +0.01 eV at +2 and +0.05 eV at +1. In that cell they and the perfect crystal were last relaxed with four k-points in place of one, which by itself changed their energies by up to 0.02 eV. HSE06 wasn't run in that cell, and its energies at those charges are given the same changes. Any other charge takes the change of the nearest one that was repeated.", "As the Fermi level rises through the gap, the defect's charge seems to go from +2 to +1, then 0. (+2/+1) isn't settled: at a charge of +1, a further electron may well be held like the one before it, but this method can't show by how much. (+1/0) isn't settled: at a charge of +1, a further electron may well be held like the one before it, but this method can't show by how much. It isn't known whether the defect can turn negative.", "Counting from the valence-band top, the study from r²SCAN+rVV10's energies, in HSE06's gap of 0.84 eV on r²SCAN's structure, has (+2/+1) not settled; (+1/0) not settled. Not all of that study's levels are settled.", "At a charge of +2, with five unpaired electrons and 91% of the atoms' spin on one Mn, it has 6 Te at 2.91 to 2.96 Å and 2 Bi at 3.42 Å.", "In HSE06 some of the charge is in a band at a charge of +3, so that state is left out.", "The defect's own relaxation in HSE06 gained 0.01 eV at +2, 0.04 eV at +1, 0.06 eV at 0, 0.05 eV at −1, 0.10 eV at −2 and 0.24 eV at −3.", "Where Mn has a partly filled d or f shell, its levels are less sure, since its starting structures and spins come from semilocal functionals, and a hybrid too can misplace such a shell.", "These further numbers aren't settled. By HSE06's own states, at +3, +2, +1, 0, −1, −2 and −3, (+1/0) lies 0.36 eV inside the conduction band, and (+2/+1) lies 0.36 eV inside the conduction band. The energy of so spread an electron depends on the cell. At its one k-point, the perfect crystal's lowest empty level lies 0.58 eV above the conduction-band bottom, and the electron gains up to 0.07 eV by exchange with itself."], "on DD-RSH-CAM": ["Our DFT code then relaxed the perfect cell and eight of the defect's structures in DD-RSH-CAM, on the same lattice but without dispersion forces. The perfect cell's atoms hardly moved. The valence-band top and the gap of 0.70 eV are DD-RSH-CAM's by our DFT code for the crystal's own cell, whose atoms were relaxed likewise, but on a k-mesh and with its symmetry kept. That hardly changed the gap. DD-RSH-CAM's share of exact exchange falls from 100% at short range to 4% at long range, which is the inverse of the crystal's electronic permittivity, and is half way between at 0.4 Å.", "At each structure's end our DFT code searched for a lower electronic state, with the net spin free. The atoms were held in that search, so it can miss a state that is lower only once they have moved. For the states that count it found none more than 0.03 eV lower.", "With r²SCAN+rVV10, VASP also relaxed the states that are stable or nearly so in a larger supercell, of 95 atoms whose images lie 15.2 Å apart, and corrected them likewise. That changed their energies by +0.01 eV at +2 and +0.05 eV at +1. In that cell they and the perfect crystal were last relaxed with four k-points in place of one, which by itself changed their energies by up to 0.02 eV. DD-RSH-CAM wasn't run in that cell, and its energies at those charges are given the same changes. Any other charge takes the change of the nearest one that was repeated.", "As the Fermi level rises through the gap, the defect's charge seems to go from +2 to +1, then 0. (+2/+1) isn't settled: at a charge of +1, a further electron may well be held like the one before it, but this method can't show by how much. (+1/0) isn't settled: at a charge of +1, a further electron may well be held like the one before it, but this method can't show by how much. It isn't known whether the defect can turn negative.", "Counting from the valence-band top, the study from r²SCAN+rVV10's energies, in HSE06's gap of 0.8 eV, has (+2/+1) not settled; (+1/0) not settled. Not all of that study's levels are settled.", "At a charge of +2, with five unpaired electrons and 94% of the atoms' spin on one Mn, it has 6 Te at 2.92 to 2.97 Å and 2 Bi at 3.41 Å.", "In DD-RSH-CAM some of the charge is in a band at a charge of +3, so that state is left out.", "The defect's own relaxation in DD-RSH-CAM gained 0.04 eV at +2, 0.14 eV at +1, 0.16 eV at 0, 0.08 eV at −1, 0.36 eV at −2 and 0.50 eV at −3.", "Where Mn has a partly filled d or f shell, its levels are less sure, since its starting structures and spins come from semilocal functionals, and a hybrid too can misplace such a shell.", "These further numbers aren't settled. By DD-RSH-CAM's own states, at +3, +2, +1, 0, −1, −2 and −3, (+1/0) lies 0.39 eV inside the conduction band, and (+2/+1) lies 0.43 eV inside the conduction band. The energy of so spread an electron depends on the cell. At its one k-point, the perfect crystal's lowest empty level lies 0.57 eV above the conduction-band bottom, and the electron gains up to 0.07 eV by exchange with itself."]}, "run_times": ["HSE06 single point, with a search for lower states, in our DFT code (50 atoms): 492 s on 8 vCPUs (Intel Xeon).", "HSE06 relaxation, with a search for lower states, in our DFT code, 10 runs (50 to 51 atoms): 384 to 3,972 s each on 8 vCPUs (Intel Xeon).", "HSE06 band edges of the host in our DFT code, 2 runs (5 atoms): 12 to 23 s each on 16 vCPUs (AMD EPYC, Intel Xeon).", "HSE06 relaxation of the host's own cell in our DFT code (5 atoms): 56 s on 8 vCPUs (Intel Xeon).", "DD-RSH-CAM single point, with a search for lower states, in our DFT code (50 atoms): 579 s on 8 vCPUs (Intel Xeon).", "DD-RSH-CAM relaxation, with a search for lower states, in our DFT code, 9 runs (50 to 51 atoms): 266 to 10,105 s each on 8 vCPUs (AMD EPYC, Intel Xeon).", "DD-RSH-CAM band edges of the host in our DFT code (5 atoms): 26 s on 16 vCPUs (Intel Xeon).", "DD-RSH-CAM relaxation of the host's own cell in our DFT code (5 atoms): 15 s on 8 vCPUs (AMD EPYC).", "HSE06 single point of a reference in our DFT code (29 atoms): 716 s on 8 vCPUs (AMD EPYC).", "r²SCAN+rVV10 single point, with a search for lower states, in our DFT code, 2 runs (50 to 51 atoms): 287 to 341 s each on 8 vCPUs (Intel Xeon).", "r²SCAN+rVV10 single point of a reference in our DFT code (29 atoms): 79 s on 8 vCPUs (AMD EPYC)."]}